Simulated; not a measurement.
{"formula": "Ir2Ga", "space_group": "Cmc2_1", "property": "electric field gradients and quadrupole couplings", "method": {"name": "r²SCAN", "program": "dft", "known_error": "These runs use's own PAW data, which differ from the ground state's."}, "notes": ["The gradients are for atoms at rest. Vzz is the tensor's principal value of largest size. A coupling is the size of eQVzz/h, for the isotope's tabulated quadrupole moment Q (Stone, IAEA, INDC(NDS)-0833, 2021). A site's number counts its element's sites in the structure's order.", "Spin–orbit coupling is left out, which can move the gradients at and beside Ir. In our tests it moved some heavy elements' by next to nothing, and Bi's in Bi₂Se₃ by over half."], "caution": "Some of these results are doubtful; see the notes after them.", "structure": {"cell": {"a": 2.812, "b": 12.971, "c": 4.652}, "sites": [["Ir", "4a", 0, 0.0762, 0], ["Ir", "4a", 0, 0.2578, 0.2974], ["Ga", "4a", 0, 0.4111, 0.9682]], "relaxed_in": "r²SCAN", "starting_structure": "a calculated one from the Alexandria database"}, "values": {"sites": {"Ir1": {"Vzz_1e21_V_per_m2": 9.74, "asymmetry": 0.15, "Vzz_axis": "at 75° to its shortest bond (to Ga)", "isotope": "191Ir", "quadrupole_coupling_size_MHz": 192, "highest_NQR_line_MHz": 96.4}, "Ir2": {"Vzz_1e21_V_per_m2": 10.3, "asymmetry": 0.8, "Vzz_axis": "along a", "isotope": "191Ir", "quadrupole_coupling_size_MHz": 204, "highest_NQR_line_MHz": 112}, "Ga": {"Vzz_1e21_V_per_m2": -4.66, "asymmetry": 0.7, "isotope": "69Ga", "quadrupole_coupling_size_MHz": 19.3, "highest_NQR_line_MHz": 10.4}}}, "ground_state": {"method": "r²SCAN", "program": "dft", "energy_above_hull_meV_per_atom": 46, "magnetic_order": "none"}, "notes_on_the_results": {"notes": ["By Löwdin's projections in the DFT code, Ir1's d orbitals hold 8.03 electrons, and dxy + dx²−y² − (dxz + dyz)/2 − dz² is −0.04, with z along the axis of Vzz; Ir2's d orbitals hold 7.92 electrons, and dxy + dx²−y² − (dxz + dyz)/2 − dz² is +0.10, with z along the axis of Vzz. These counts move charge from anions to cations, so they compare only between sites with like neighbours, and to about 0.03 electron. A positive imbalance makes Vzz more positive, but uneven p orbitals, which aren't counted, often outweigh it.", "The gradient at Ir1 and Ir2 is less sure than the known error says.", "At Ga, a coarser mesh of k-points may change the gradient by up to a quarter, or by 0.04 × 10²¹ V/m² where it is small.", "The remaining notes are on the crystal's structure and ground state.", "Another structure of this formula, one from Alexandria in space group P2/m, lies 14 meV per atom below the crystal."]}, "run_times": {"this_property": ["r²SCAN single point with electric field gradients (6 atoms, 4,900 k-points): 2.6 min on 4 vCPUs (Intel Xeon).", "r²SCAN single point with electric field gradients on a coarser k-mesh as a check (6 atoms, 2,250 k-points): 79 s on 4 vCPUs (Intel Xeon).", "r²SCAN single point (6 atoms, 1,120 k-points): 1.8 min on 4 vCPUs (Intel Xeon).", "Together these used 23 vCPU-minutes."]}}